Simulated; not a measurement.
{"formula": "Rb3La3PuSe8", "space_group": "R-3m", "property": "altermagnetism and spin splitting", "method": {"name": "r²SCAN+rVV10", "program": "dft", "known_error": "Its classing of a given order agreed with a second analysis for all 137 antiferromagnets in our tests, so it is as sure as the calculated order and structure."}, "notes": ["These values belong to the calculated collinear order, which may well not be the real one, and another order would have others.", "The values leave out spin–orbit coupling.", "The remaining notes are on the crystal's structure and ground state.", "A partly filled 5f shell has several states in r²SCAN, and a calculation can end in one that is up to 0.1 eV per atom above the lowest, with another gap and another ranking of the magnetic orders.", "The moments on plutonium are the spins alone, without the orbital moment, which opposes the spin and is usually as large or larger. The real moments on plutonium, and their order, may be quite different, or they may vanish. With five 5f electrons plutonium's real moment is about 1 μB at most, and with six it is zero, so a larger spin here doesn't mean a larger real moment.", "r²SCAN puts the filled 5f levels of plutonium too high and the empty ones too low, so the real gap may be much wider than r²SCAN's.", "r²SCAN+rVV10 can choose the wrong magnetic order, or give one to a crystal that really has none."], "caution": "The crystal's structure or ground state is in some doubt; see the notes after the results.", "structure": {"cell": {"a": 8.748, "c": 23.889}, "sites": [["Rb", "9d", 0.5, 0, 0.5], ["La", "9e", 0.5, 0, 0], ["Pu", "3a", 0, 0, 0], ["Se", "6c", 0, 0, 0.265], ["Se", "18h", 0.158, 0.842, 0.0648]], "relaxed_in": "r²SCAN+rVV10", "starting_structure": "a calculated one from the Alexandria database"}, "values": {"is_altermagnet": false, "largest_spin_moment_within_a_sphere_μB": 4.19}, "ground_state": {"method": "r²SCAN+rVV10", "program": "dft", "energy_above_hull_meV_per_atom": 43, "magnetic_order": "antiferromagnetic", "kind_of_order_is_decided_in_this_method": false}, "notes_on_the_results": {"notes": ["In the calculated order, spins are opposed in 2/3 of the Pu–Pu pairs at 8.75 Å and in 1/3 at 9.43 Å. The real crystal's pattern can be another.", "It isn't an altermagnet, since a translation takes one spin's atoms to the other's, which makes the two spins' bands the same at every k-point. None of the orders that were searched is one.", "The remaining notes are on the crystal's structure and ground state.", "The magnetic order is undecided, since the lowest states are too close to rank with confidence.", "The gap depends on the order: in r²SCAN+rVV10 and on the same k-points, another state, with a net moment of 4.0 μB per formula unit, has a gap that is 0.11 eV narrower."]}}